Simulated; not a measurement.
{"formula": "YbFe4Cm3O12", "space_group": "Pm", "property": "Bader charges", "method": {"name": "r²SCAN+U (U = 2.5 eV on Fe), with Bader's analysis of the density", "program": "our DFT code", "known_error": "In our tests on over 100 crystals, our DFT code's and VASP's mean charges of an element differed by 0.01 e in the median, and by about 0.3 e at most, in perchlorates, where our DFT code's match a calculation with all the electrons."}, "notes": ["A Bader charge is not an oxidation state: in a salt it's usually smaller, and in an alloy it also counts how the atoms share the space.", "Our own script averages the atoms' charges, and gives any maximum of the density on a bond between two like atoms of a non-metal or metalloid to those atoms.", "The values leave out spin–orbit coupling.", "The remaining notes are on the crystal's structure and ground state.", "Nearly all the compounds of Cm from which the hull is built are copies of like elements' compounds, so a missing competing phase is likelier than usual.", "r²SCAN binds trivalent Yb too weakly, by about 0.6 eV for each Yb atom beyond its usual error, and divalent YbCl₂ by 0.4, in our tests against measurement. It also puts Yb's filled 4f levels too high, which narrows the gap of a compound of divalent Yb or closes it.", "The ground state's two gaps alone don't show whether spin–orbit coupling has inverted the bands.", "Beside the open 4f shell of trivalent Ce, Eu or Yb, the gap in r²SCAN+U usually opens at the 4f levels, and was 4 to 8 times too narrow in our tests on five oxides.", "With spin–orbit coupling a gap in r²SCAN+U is usually too narrow, unless the bands are inverted, so it needn't be nearer the real one than the gap without.", "r²SCAN+U can choose the wrong magnetic order, or give one to a crystal that really has none."], "structure": {"cell": {"a": 5.372, "b": 7.717, "c": 5.621, "beta": 90.27}, "sites": [["Yb", "1a", 0.0035, 0, -0.0023], ["Fe", "2c", 0.0189, 0.2474, 0.4327], ["Fe", "2c", 0.5181, 0.2465, 0.9322], ["Cm", "1a", 0.5333, 0, 0.492], ["Cm", "1b", 0.0334, 0.5, 0.8744], ["Cm", "1b", 0.5018, 0.5, 0.3707], ["O", "1a", 0.114, 0, 0.3886], ["O", "1a", 0.4004, 0, 0.9004], ["O", "1b", 0.6122, 0.5, 0.9572], ["O", "1b", 0.9225, 0.5, 0.4618], ["O", "2c", 0.2181, 0.2986, 0.1332], ["O", "2c", 0.3222, 0.2985, 0.6304], ["O", "2c", 0.721, 0.1963, 0.227], ["O", "2c", 0.8254, 0.191, 0.7383]], "relaxed_in": "r²SCAN+U (U = 2.5 eV on Fe)", "starting_structure": "a guess, made by putting other elements into another crystal's structure, with its cell estimated from like compounds, by learned potentials and a fit to DFT's volumes"}, "values": {"mean_charges_e": {"Yb": 2.16, "Fe": 1.88, "Cm": 2.12, "O": -1.34}, "mean_basin_volumes_Å3": {"Yb": 12.3, "Fe": 7.3, "Cm": 16.1, "O": 11.9}}, "ground_state": {"method": "r²SCAN+U", "program": "our DFT code", "energy_above_hull_meV_per_atom": 9, "magnetic_order": "ferrimagnetic"}, "run_times": {"this_property": ["Our DFT code, r²SCAN+U single point with Bader charges (20 atoms, 168 k-points, spin-polarised): 4.5 min on 16 vCPUs (AMD EPYC)."]}}